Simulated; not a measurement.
{"formula": "Ba2CrTaO6", "space_group": "Fm-3m", "property": "dielectric response", "method": {"name": "r²SCAN+U (U = 1 eV on Cr) finite displacements for the vibrations and the Born charges, by forces and Berry phases, and HSE06 perturbation theory for the electronic permittivity, at 0 K, in its magnetic order and averaged over that order's domains", "program": "dft", "known_error": "In our tests of this method on magnetic insulators in which HSE06 gave a value, most of them with a U, the electronic permittivity was typically 5% from the measured one (12 crystals, whose mean errors reached 10%), and the static one typically 7% (15, many measured at room temperature, whose mean errors reached 21%)."}, "notes": ["Perturbation theory here doesn't take r²SCAN with spin, so the electronic permittivity is HSE06's, on the same structure.", "The indices and the reflectance, at normal incidence, hold well below the gap and above the vibrations, and the polarisability is by Clausius and Mossotti's relation.", "Tensors have x along a and y in the plane of a and b, and a Born tensor is that of the atom at its site's listed position, with a row for each direction of the field.", "The listed frequencies are harmonic, at Γ and transverse, with each degenerate set given once. Stability away from Γ wasn't calculated.", "The values leave out spin–orbit coupling.", "The remaining notes are on the crystal's structure and ground state.", "In our tests on oxides, the gap in r²SCAN with a U missed measured ones by 0.5 eV on average, and was about as often too wide as too narrow.", "r²SCAN+U can choose the wrong magnetic order, or give one to a crystal that really has none."], "caution": "The crystal's structure or ground state is in some doubt; see the notes after the results.", "structure": {"cell": {"a": 8.061}, "sites": [["Ba", "8c", 0.25, 0.25, 0.25], ["Cr", "4a", 0, 0, 0], ["Ta", "4b", 0.5, 0.5, 0.5], ["O", "24e", 0.2519, 0, 0]], "relaxed_in": "r²SCAN+U (U = 1 eV on Cr)", "starting_structure": "a calculated one from the Alexandria database"}, "values": {"static_permittivity": 22.1, "electronic_permittivity": 4.71, "ionic_permittivity": 17.4, "refractive_index": 2.17, "principal_refractive_indices": [2.171, 2.171, 2.171], "birefringence": 0.0, "reflectance_below_the_gap": 0.136, "electronic_polarisability_Å3_per_formula_unit": 17.3, "static_permittivity_tensor": [[22.1, 0, 0], [0, 22.1, 0], [0, 0, 22.1]], "electronic_permittivity_tensor": [[4.71, 0, 0], [0, 4.71, 0], [0, 0, 4.71]], "born_charges_e": [{"site": "Ba", "mean": 2.79}, {"site": "Cr", "mean": 4.02}, {"site": "Ta", "mean": 7.21}, {"site": "O", "mean": -2.8, "tensor": [[-4.67, 0, 0], [0, -1.86, 0], [0, 0, -1.86]]}], "infrared_active_frequencies_cm-1": [149, 278, 327, 512], "permittivity_that_each_adds": [2.14, 9.35, 4.5, 1.41], "other_optical_frequencies_cm-1": [131, 177, 308, 421, 563, 793], "highest_polar_longitudinal_frequency_cm-1": 701}, "ground_state": {"method": "r²SCAN+U", "program": "dft", "energy_above_hull_meV_per_atom": 0, "magnetic_order": "antiferromagnetic"}, "notes_on_the_results": {"notes": ["Of the 17.4 that the ions add to the mean permittivity, 9.35 comes from the vibration at 278 cm⁻¹ (kinetic energy 58% O and 37% Ta), 4.50 from that at 327 cm⁻¹ (80% Cr and 17% O) and 2.14 from that at 149 cm⁻¹ (54% Ba and 30% Ta). The polar vibrations' mean frequency, weighted by what each adds and taken over inverse squares, is 256 cm⁻¹.", "The lowest optical vibration's kinetic energy is 100% Ba, and the highest one's 100% O.", "The structure's symmetry forbids piezoelectricity.", "For comparison, the crystal was relaxed again and calculated wholly in PBEsol, with a U of 2.8 eV on Cr. Its volume there is 1.9% smaller. Its gap on the k-mesh is then 2.44 eV. That gives a mean electronic permittivity of 5.64 and a static one of 22.2, with the lowest vibration at 127 cm⁻¹. That relaxation, and any run in PBEsol with phonons or Berry phases, count in this record's times, but not in its values.", "The remaining notes are on the crystal's structure and ground state.", "In rougher runs, whose k-points may differ, another magnetic order lies only 1.8 meV per Cr above the one that is given, and has a gap in r²SCAN+U that is about 0.5 eV wider."]}, "run_times": {"this_property": ["r²SCAN+U finite-difference Γ-point phonons with their ground state (20 atoms, 64 k-points, spin-polarised): 1.7 min on 16 vCPUs (AMD EPYC).", "r²SCAN+U single point with Berry-phase polarisation, 5 runs (20 atoms, 100 k-points, spin-polarised): 18 to 35 s each on 4 vCPUs, summing to 2.6 min.", "r²SCAN+U single point with Berry-phase polarisation, 8 runs (20 atoms, 100 k-points, spin-polarised): 11 to 47 s each on 16 vCPUs, summing to 2.9 min.", "HSE06 single point (20 atoms, 3×3×3 k-mesh, spin-polarised): 17 s on 16 vCPUs (AMD EPYC).", "HSE06 DFPT permittivity and Born charges with their ground state (20 atoms, 3×3×3 k-mesh, further k-points of its own for the field's response, spin-polarised): 2.4 min on 32 vCPUs (AMD EPYC).", "PBEsol+U single point, 2 runs (20 atoms, spin-polarised): 9 s (36 k-points) and 19 s (150 k-points) on 4 vCPUs (AMD EPYC).", "PBEsol+U relaxation (20 atoms, 36 k-points, spin-polarised, 5 steps): 18 s on 4 vCPUs (AMD EPYC).", "PBEsol+U single point with band energies (20 atoms, 150 k-points, bands at 45 k-points, spin-polarised): 14 s on 16 vCPUs (AMD EPYC).", "PBEsol+U single point with band energies (20 atoms, 150 k-points, bands at 12 k-points, spin-polarised): 24 s on 4 vCPUs (AMD EPYC).", "PBEsol+U DFPT Γ-point phonons, permittivity and Born charges with their ground state (20 atoms, 64 k-points, further k-points of its own for the field's response, spin-polarised): 1.8 min on 16 vCPUs (AMD EPYC).", "Together these used 3.4 vCPU-hours."]}}